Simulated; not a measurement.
{"formula": "Ca12Al14O33", "space_group": "I-4", "property": "an insulator's gap by GW with its levels iterated, and r²SCAN's screening held", "method": {"name": "evGW₀, starting from the crystal as relaxed in r²SCAN", "program": "VASP 6.6.1; our DFT code", "as_run": ["evGW₀, by VASP on top of our DFT code's G₀W₀, on the structure that r²SCAN relaxed in our DFT code, without spin–orbit coupling or phonons. The levels in G are iterated, while the orbitals and the screening stay r²SCAN's."], "by_quantity": ["band gap, least direct gap: evGW₀"], "in_general": "The quasiparticle levels are put back into the Green's function until they reproduce themselves, while the orbitals and the screening stay r²SCAN's. That suits s and p semiconductors, and fails where r²SCAN's bands are poor. Spin–orbit coupling and phonons are left out. On nine simple solids it missed measured gaps, with phonons' effect removed, by 0.1 eV on average and 0.4 at worst. Our DFT code calculates the first step and VASP the further cycles. Our own scripts extrapolate the first step in plane waves and k-points, add the cycles' change, and interpolate onto denser bands.", "caveats": ["The real crystal has an extra oxide ion in a sixth of its cages, at random. This is an ordered model of it."]}, "notes": ["evGW₀, by VASP on top of our DFT code's G₀W₀, on the structure that r²SCAN relaxed in our DFT code, without spin–orbit coupling or phonons. The levels in G are iterated, while the orbitals and the screening stay r²SCAN's."], "values": {"band_gap_by_evGW₀_in_eV": 4.28, "least_direct_gap_by_evGW₀_in_eV": 4.28}, "structure": {"cell": {"a": 12.002, "c": 11.903}, "sites": [["Ca", "4e", 0, 0, 0.3213], ["Ca", "4f", 0, 0.5, 0.5144], ["Ca", "8g", 0.1113, 0.2468, 0.1227], ["Ca", "8g", 0.1352, 0.7543, 0.6232], ["Al", "2a", 0, 0, 0], ["Al", "2c", 0, 0.5, 0.25], ["Al", "8g", 0.0165, 0.7692, 0.8567], ["Al", "8g", 0.0181, 0.7304, 0.3925], ["Al", "8g", 0.1259, 0.2504, 0.6256], ["O", "2b", 0, 0, 0.5], ["O", "8g", 0.0353, 0.192, 0.7232], ["O", "8g", 0.0373, 0.308, 0.5249], ["O", "8g", 0.058, 0.5972, 0.3411], ["O", "8g", 0.0594, 0.8932, 0.9207], ["O", "8g", 0.0675, 0.3181, 0.9364], ["O", "8g", 0.0691, 0.1938, 0.3068], ["O", "8g", 0.1473, 0.7114, 0.816], ["O", "8g", 0.1534, 0.7797, 0.4273]], "relaxed_in": "r²SCAN", "starting_structure": "a calculated one from the Alexandria database"}, "notes_on_the_results": {"notes": ["Band gap by evGW₀: 4.28 eV, direct, at Γ. Other k-points, in another valley or along a flat band, lie so near an edge in energy that whether the gap is direct is too close to tell. Taken at face value, the valence band is 0.01 eV lower at the zone-boundary point k = (0.5, 0, 0.5) than at Γ. Here k is in the reciprocal axes of the conventional cell.", "Between the two edge states r²SCAN gives a gap of 2.26 eV, one step of GW from it gives 4.01 and evGW₀ gives 4.28.", "One step keeps only the share Z of the correction, 0.75 at the top and 0.87 at the bottom, and iterating the levels restores part of the rest.", "Convergence: the first step is our DFT code's, extrapolated in its k-mesh and basis, with a remainder that is fitted to higher cutoffs in small cells. What the cycles add to it is VASP's, on 2 k-points with the screening cut off at 100 eV. The numerical error is about ±0.10 eV, its largest part from the first step's extrapolations."], "on_the_method": {"caveats": ["The numerical error is about ±0.10 eV, its largest part from the first step's extrapolations."], "uncertainty_of_the_calculation": {"band gap": "0.1 eV"}}}, "run_times": {"this_calculation": ["Our DFT code, G₀W₀@r²SCAN quasiparticle energies with their ground state, 2 runs (59 atoms): 39 s (1 k-point, 2,330 bands, 105 eV screening cutoff) and 76 s (4 k-points, 2,127 bands, 100 eV screening cutoff) on 16 vCPUs.", "Our DFT code, G₀W₀@r²SCAN quasiparticle energies with their ground state, 3 runs (59 atoms): from 52 s (2×2×2 k-mesh, 2,127 bands, 100 eV screening cutoff) to 4.7 min (1 k-point, 8,397 bands, 260 eV screening cutoff) on 60 vCPUs (AMD EPYC), summing to 7.2 min.", "Our DFT code, G₀W₀@r²SCAN quasiparticle energies with their ground state (59 atoms, 1 k-point, 2,127 bands, 100 eV screening cutoff): 72 s on 4 vCPUs (AMD EPYC)."]}}